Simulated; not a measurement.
{"formula": "Cs2GeO3", "space_group": "P2_1/c", "property": "spin–orbit splittings at the band edges", "method": {"name": "r²SCAN with spin–orbit coupling", "program": "dft", "known_error": "In our tests on 11 semiconductors with no atom heavier than tellurium, r²SCAN's split-off energies were typically 5% under the measured ones (in Carrier and Wei, arXiv:cond-mat/0403409), while its gaps are usually too narrow, and its spin splittings have had only one test against measurement (Sakano et al., arXiv:1205.3005)."}, "notes": ["The bands, and so the gap, were made self-consistent with spin–orbit coupling, with no atom moved.", "The crystal has an inversion, which with time reversal keeps every level twofold, so no band's spins are split.", "The remaining notes are on the crystal's structure and ground state.", "The gap in r²SCAN is typically 20 to 30% too narrow, by our tests."], "values": {"r²SCAN_gap_without_the_coupling_eV": 3.81, "r²SCAN_gap_with_the_coupling_eV": 3.81, "valence_top_at": "Γ", "conduction_bottom_at": "Γ", "valence_spin_splitting_meV": 0, "valence_spin_splitting_coefficient_α_eV_Å": 0, "conduction_spin_splitting_meV": 0, "conduction_spin_splitting_coefficient_α_eV_Å": 0}, "structure": {"cell": {"a": 6.987, "b": 14.222, "c": 17.476, "beta": 108.01}, "sites": [["Cs", "4e", -0.0051, 0.1087, 0.4158], ["Cs", "4e", 0.1112, 0.1224, 0.8634], ["Cs", "4e", 0.1261, 0.691, 0.3042], ["Cs", "4e", 0.2801, 0.5868, 0.5298], ["Cs", "4e", 0.3499, 0.5119, 0.7818], ["Cs", "4e", 0.4479, 0.6572, 0.9906], ["Ge", "4e", 0.1616, 0.1301, 0.6347], ["Ge", "4e", 0.2693, 0.151, 0.1036], ["Ge", "4e", 0.4547, 0.244, 0.2834], ["O", "4e", 0.068, 0.5962, 0.8566], ["O", "4e", 0.1062, 0.0622, 0.1109], ["O", "4e", 0.1202, 0.2423, 0.5825], ["O", "4e", 0.2744, 0.0551, 0.5837], ["O", "4e", 0.2978, 0.7296, 0.6644], ["O", "4e", 0.306, 0.1947, 0.3359], ["O", "4e", 0.3297, 0.15, 0.7354], ["O", "4e", 0.3978, 0.1357, 0.0346], ["O", "4e", 0.4573, 0.1692, 0.2002]], "relaxed_in": "r²SCAN", "starting_structure": "a measured one from the Crystallography Open Database"}, "ground_state": {"method": "r²SCAN", "program": "dft", "energy_above_hull_meV_per_atom": 0, "magnetic_order": "none"}, "notes_on_the_results": {"notes": ["Without the coupling, neither edge is a threefold level that lies clear of the other bands, so no split-off energy is given."]}, "run_times": {"this_property": ["r²SCAN+SOC single point with band energies (72 atoms, 6 k-points, with a search for the band edges over many further k-points): 89 s on 16 vCPUs (AMD EPYC)."]}}